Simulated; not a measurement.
{"formula": "KMn(CO3)(PO4)", "space_group": "P2_1", "property": "effective masses", "method": {"name": "r²SCAN+U without spin–orbit coupling or phonons, as the bare bands' conductivity masses, averaged over each edge's carriers at 300 K", "program": "The DFT code and BoltzTraP2 26.3.1"}, "notes": ["A carrier's mass is the harmonic mean over directions.", "The distance to the next band is the least at one k-point, among the states within 0.1 eV of the edge.", "The moments are held in their order, which a real crystal may have lost at 300 K. Another order, even of nearly the same energy, can halve or double a heavy mass.", "Values are capped at 50 mₑ. A heavier mass is only rough, and the interpolation's noise can make it far too light.", "These masses can depend strongly on the U, and with the same U two codes differed by a quarter in one of our tests. Real carriers in such a crystal may hop as small polarons, which are left out.", "The remaining notes are on the crystal's structure and ground state.", "In our tests on oxides, the gap in r²SCAN with a U missed measured ones by 0.5 eV on average, and was about as often too wide as too narrow.", "r²SCAN+U can choose the wrong magnetic order, or give one to a crystal that really has none."], "caution": "Some of these results are doubtful; see the notes after them.", "structure": {"cell": {"a": 4.973, "b": 6.112, "c": 9.445, "beta": 99.17}, "sites": [["K", "2a", 0.0991, 0, 0.1689], ["Mn", "2a", 0.273, 0.9664, 0.6553], ["C", "2a", 0.4625, 0.9663, 0.9007], ["P", "2a", 0.3048, 0.4654, 0.563], ["O", "2a", 0.0996, 0.4647, 0.4259], ["O", "2a", 0.1994, 0.9648, 0.851], ["O", "2a", 0.2703, 0.2727, 0.6632], ["O", "2a", 0.2719, 0.6595, 0.6625], ["O", "2a", 0.3993, 0.4652, 0.2072], ["O", "2a", 0.4055, 0.9661, 0.4763], ["O", "2a", 0.4372, 0.4682, 0.9724]], "relaxed_in": "r²SCAN+U (U = 1.7 eV on Mn)", "starting_structure": "a calculated one from the Alexandria database"}, "values": {"electron_mass_mₑ": 3.4, "electron_masses_by_direction_mₑ": {"along b": 1.1, "at 3° from a": "over 50", "at 3° from the normal to the ab plane": "over 50"}, "electron_density_of_states_mass_mₑ": 9.4, "effective_density_of_conduction_states_at_300_K_per_cm3": 7.2e+20, "distance_to_the_next_conduction_band_of_its_spin_eV": 0.07, "hole_mass_mₑ": 3.5, "hole_masses_by_direction_mₑ": {"along b": 1.6, "along [101]": 4.3, "at 21° from a": "over 50"}, "hole_density_of_states_mass_mₑ": 6.0, "effective_density_of_valence_states_at_300_K_per_cm3": 3.7e+20, "distance_to_the_next_valence_band_of_its_spin_eV": 0.06}, "ground_state": {"method": "r²SCAN+U", "program": "dft", "energy_above_hull_meV_per_atom": 0, "magnetic_order": "antiferromagnetic"}, "notes_on_the_results": {"notes": ["Electrons: 1.13 mₑ along b, 130 at 3° from a and 490 at 3° from the normal to the ab plane, with a harmonic mean of 3.37. Their density-of-states mass, with all bands and valleys, is 9.40 mₑ. At the edge's own wavevector, the next band of its spin lies 0.19 eV higher. Among the states within 0.1 eV of the edge, that vertical distance falls to about 0.07 eV.", "Holes: 1.63 mₑ along b, 4.28 along [101] and 190 at 21° from a, with a harmonic mean of 3.51. Their density-of-states mass, with all bands and valleys, is 5.99 mₑ. At the edge's own wavevector, the next band of its spin lies 0.17 eV lower. Among the states within 0.1 eV of the edge, that vertical distance falls to about 0.06 eV.", "The magnetic cell is twice as large as the crystal's primitive cell. That folds the bands, so the next band can be the same one, brought from another wavevector."], "on_the_method": {"known_error": "We have no test on magnets or on bands as narrow as its electrons' and holes', whose masses depend strongly on the functional and the U, and whose real carriers often hop as small polarons."}}, "run_times": {"this_property": ["r²SCAN+U single point with band energies, 6 runs (44 atoms, 72 k-points, spin-polarised): from 86 s (bands at 1 k-point) to 11 min (bands at 289 k-points) on 16 vCPUs (Intel Xeon), summing to 42 min.", "BoltzTraP2, band interpolation and Boltzmann transport (44 atoms, 22 bands, 584 irreducible k-points): 8 s on 4 vCPUs (AMD EPYC).", "Together these used 11 vCPU-hours."]}}